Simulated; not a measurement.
{"formula": "NiAuIn2", "space_group": "P-3m1", "property": "surface energy and work function", "of": {"face": "(1 0 -1 1)", "terminations": ["In, with Au at 0.13 Å beneath it as cut", "Ni, with In at 1.36 Å beneath it as cut"]}, "method": {"name": "r²SCAN on a slab", "program": "dft", "known_error": "In our r²SCAN tests, work functions were 0.2 eV too low on average and up to 0.7 (37 faces of 16 crystals), and five elements' mean surface energies within 21% of measurement; compounds' are untested."}, "notes": ["The slab has no spin, so any moment that Ni would take up at the face is left out.", "The surface stress is rough: in our test on one face of a metal, it went from 0.8 to 1.9 N/m with the mesh and the thickness.", "The cut breaks 11.3 Ni–In (2.65 Å), 7.6 Au–In (2.85 Å), 3.8 In–In (3.26 Å) and 3.8 Ni–Au (2.60 Å) bonds per nm², for the two new faces together.", "The slab's two sides differ, so its energy and stress are their means, and any pair of numbers is in the order of the terminations.", "The slab is bare and stoichiometric. A learned potential (PET-OMat) chose its cut and starting positions, from which r²SCAN relaxed it, with its middle held. A reconstruction may have been missed, and no other thickness was tried.", "The values leave out spin–orbit coupling."], "structure": {"cell": {"a": 4.176, "c": 5.209}, "sites": [["Ni", "1a", 0, 0, 0], ["Au", "1b", 0, 0, 0.5], ["In", "2d", "1/3", "2/3", 0.21]], "relaxed_in": "r²SCAN", "starting_structure": "a calculated one, made by putting other elements into a structure from the Materials Project or the Crystallography Open Database and relaxing it with the learned potential PET-OMat", "slab": {"atoms": 20, "thickness_A": 14.9, "surface_cell": {"a": 4.18, "b": 6.68, "gamma": 71.8}}}, "values": {"mean_surface_energy_J_per_m2": 1.07, "work_function_eV": [4.09, 4.08], "mean_tensile_surface_stress_averaged_over_directions_N_per_m": 0.4, "outer_atoms_move_out_from_slab_middle_A": [{"In": -0.11}, {"Ni": -0.23}]}, "ground_state": {"method": "r²SCAN", "program": "dft", "energy_above_hull_meV_per_atom": 31, "magnetic_order": "none"}, "notes_on_the_results": {"notes": ["Another cut of this face gives 1.05 J/m²."]}, "run_times": {"this_property": ["The learned potential PET-OMat, first guess at the structure, which DFT may not use (4 atoms): 9 s on 4 vCPUs (AMD EPYC).", "The learned potential PET-OMat, screening and relaxations of candidate slabs, 3 runs (at most 112 atoms): from 30 s (1 face) to 2.4 min (12 faces) on 16 vCPUs, summing to 4.0 min.", "r²SCAN relaxation in a fixed cell, 5 runs (cell with vacuum): from 12 s (12 atoms, 81 k-points, 4 steps) to 3.2 min (40 atoms, 30 k-points, 4 steps) on 16 vCPUs (Intel Xeon), summing to 5.9 min.", "r²SCAN single point, 6 runs: from 32 s (8 atoms, 1,352 k-points) to 5.8 min (40 atoms, 63 k-points, cell with vacuum) on 16 vCPUs (Intel Xeon), summing to 12 min.", "r²SCAN single point, 4 runs: from 17 s (4 atoms, 13×13×13 k-mesh) to 1.9 min (4 atoms, 3,718 k-points) on 4 vCPUs (Intel Xeon), summing to 4.2 min.", "Together these used 6.2 vCPU-hours.", "These runs were for 5 cuts of its faces together."]}}